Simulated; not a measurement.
{"series": "Binding of L, with a charge of 0, to give Pt(II) with 1 × L, at a net charge of +2", "what_changes": "the ligand L", "about": "These values are gathered from the members' own records, and the series may have further members that aren't given here. A pair of members is compared in the methods that have both. The methods disagree on it if two put it in opposite orders, each by more than any stated margin, and it's otherwise too close to tell if one is within that margin. Signs are counted likewise. A percentage is null where the mean size is within the margin. Agreement between methods doesn't show that they're right.", "quantities": [{"quantity": "log₁₀ K of binding, with 12 outer waters", "methods_and_checks": ["Single points in def2-TZVPD and SMD water, with any CCSD(T) in a local approximation (DLPNO) and near its basis limit, on B3LYP-D4's structures and vibrations of the lowest forms that a learned potential proposed, at 25 °C. Any CCSD(T) has ωB97M-V's outer waters. All methods share their arrangements, which scatter by about 6 kJ/mol a solute, so small differences between members may be chance. Against 553 binding constants that were measured, or follow from measured constants, ωB97M-V's values with 12 outer waters were 2.5 powers of ten off on average (50% of their mean size), with a mean error of +1.8. The other methods' average misses were: PBE0-D3(BJ) 3.3, r²SCAN-D4 2.9, CCSD(T) 2.5 (on 131). Between like-charged cases that differ only in the ion or the ligand, the 2741 changes were off by 67% of their measured mean size, and 92% of the 1754 of a power of ten or more had the right sign. Within one oxidation state, the 2708 changes were off by 67% of their measured mean size, and 92% of the 1736 of a power of ten or more had the right sign. The check of ωB97M-V, whose marks were 2 powers of ten, 50% and 85%, was missed."], "members": [{"member": "1,2,4-triazole, as C₂H₃N₃", "note": "[Pt(H₂O)₄]²⁺ + C₂H₃N₃ ⇌ [Pt(C₂H₃N₃)(H₂O)₃]²⁺ + H₂O.", "ωB97M-V": 10.4, "PBE0-D3(BJ)": 11.5, "r²SCAN-D4": 11.6, "CCSD(T)": 11.6}, {"member": "ammonia, as NH₃", "note": "[Pt(H₂O)₄]²⁺ + NH₃ ⇌ [Pt(NH₃)(H₂O)₃]²⁺ + H₂O.", "ωB97M-V": 12.4, "PBE0-D3(BJ)": 13.8, "r²SCAN-D4": 13.2, "CCSD(T)": 13.4}, {"member": "benzotriazole, as C₆H₅N₃", "note": "[Pt(H₂O)₄]²⁺ + C₆H₅N₃ ⇌ [Pt(C₆H₅N₃)(H₂O)₃]²⁺ + H₂O.", "ωB97M-V": 10.9, "PBE0-D3(BJ)": 11.5, "r²SCAN-D4": 11.8, "CCSD(T)": 12.0}, {"member": "ethanolamine, as C₂H₇NO", "note": "[Pt(H₂O)₄]²⁺ + C₂H₇NO ⇌ [Pt(C₂H₇NO)(H₂O)₂]²⁺ + 2 H₂O.", "ωB97M-V": 13.5, "PBE0-D3(BJ)": 14.8, "r²SCAN-D4": 14.3, "CCSD(T)": 15.8}, {"member": "ethylenediamine, as C₂H₈N₂", "note": "[Pt(H₂O)₄]²⁺ + C₂H₈N₂ ⇌ [Pt(C₂H₈N₂)(H₂O)₂]²⁺ + 2 H₂O. Its record lists a doubt.", "ωB97M-V": 27.8, "PBE0-D3(BJ)": 29.9, "r²SCAN-D4": 27.7, "CCSD(T)": 31.1}, {"member": "hydroxylamine, as NH₂OH", "note": "[Pt(H₂O)₄]²⁺ + NH₂OH ⇌ [Pt(NH₂OH)(H₂O)₃]²⁺ + H₂O.", "ωB97M-V": 11.6, "PBE0-D3(BJ)": 13.4, "r²SCAN-D4": 13.1, "CCSD(T)": 12.7}, {"member": "imidazole, as C₃H₄N₂", "note": "[Pt(H₂O)₄]²⁺ + C₃H₄N₂ ⇌ [Pt(C₃H₄N₂)(H₂O)₃]²⁺ + H₂O.", "ωB97M-V": 11.2, "PBE0-D3(BJ)": 11.7, "r²SCAN-D4": 11.7, "CCSD(T)": 12.5}, {"member": "pyrazole, as C₃H₄N₂", "note": "[Pt(H₂O)₄]²⁺ + C₃H₄N₂ ⇌ [Pt(C₃H₄N₂)(H₂O)₃]²⁺ + H₂O.", "ωB97M-V": 11.5, "PBE0-D3(BJ)": 13.2, "r²SCAN-D4": 12.7, "CCSD(T)": 12.6}], "agreement": {"margin": 0.5, "all methods": {"on_each_member's_sign": {"agree": 8, "disagree": 0}, "on_each_pair's_order": {"agree": 20, "disagree": 0, "too_close_to_tell": 8}}, "PBE0-D3(BJ) against ωB97M-V": {"on_each_member's_sign": {"agree": 8, "disagree": 0}, "on_each_pair's_order": {"agree": 21, "disagree": 0, "too_close_to_tell": 7}, "mean_difference": 1.31, "mean_absolute_difference_as_percent_of_the_mean_size": 9.6, "mean_absolute_difference_in_changes_between_members_as_percent_of_their_mean_size": 13.8}, "r²SCAN-D4 against ωB97M-V": {"on_each_member's_sign": {"agree": 8, "disagree": 0}, "on_each_pair's_order": {"agree": 20, "disagree": 0, "too_close_to_tell": 8}, "mean_difference": 0.85, "mean_absolute_difference_as_percent_of_the_mean_size": 6.4, "mean_absolute_difference_in_changes_between_members_as_percent_of_their_mean_size": 11.6}, "CCSD(T) against ωB97M-V": {"on_each_member's_sign": {"agree": 8, "disagree": 0}, "on_each_pair's_order": {"agree": 23, "disagree": 0, "too_close_to_tell": 5}, "mean_difference": 1.55, "mean_absolute_difference_as_percent_of_the_mean_size": 11.3, "mean_absolute_difference_in_changes_between_members_as_percent_of_their_mean_size": 16.5}}}, {"quantity": "log₁₀ K of binding, with no outer waters", "methods_and_checks": ["Single points in def2-TZVPD and SMD water, with any CCSD(T) in a local approximation (DLPNO) and near its basis limit, on B3LYP-D4's structures and vibrations of the lowest forms that a learned potential proposed, at 25 °C. Each species' form was chosen by ωB97M-V, allowing for outer waters, and so needn't be its lowest without them, or in another method. Against 553 binding constants that were measured, or follow from measured constants, ωB97M-V's values with no outer waters were 9.3 powers of ten off on average (185% of their mean size), with a mean error of +9.3. The other methods' average misses were: PBE0-D3(BJ) 10.0, r²SCAN-D4 10.1, LC-ωPBE-D3(BJ) 10.4, CCSD(T) 9.1 (on 188). Between like-charged cases that differ only in the ion or the ligand, the 2741 changes were off by 121% of their measured mean size, and 93% of the 1754 of a power of ten or more had the right sign. Within one oxidation state, the 2708 changes were off by 120% of their measured mean size, and 93% of the 1736 of a power of ten or more had the right sign. The check of ωB97M-V, whose marks were 2 powers of ten, 50% and 85%, was missed."], "members": [{"member": "1,2,4-triazole, as C₂H₃N₃", "note": "[Pt(H₂O)₄]²⁺ + C₂H₃N₃ ⇌ [Pt(C₂H₃N₃)(H₂O)₃]²⁺ + H₂O.", "ωB97M-V": 12.0, "PBE0-D3(BJ)": 13.7, "r²SCAN-D4": 13.4, "LC-ωPBE-D3(BJ)": 13.5, "CCSD(T)": 13.2}, {"member": "ammonia, as NH₃", "note": "[Pt(H₂O)₄]²⁺ + NH₃ ⇌ [Pt(NH₃)(H₂O)₃]²⁺ + H₂O.", "ωB97M-V": 16.5, "PBE0-D3(BJ)": 17.9, "r²SCAN-D4": 17.3, "LC-ωPBE-D3(BJ)": 17.5, "CCSD(T)": 17.5}, {"member": "benzotriazole, as C₆H₅N₃", "note": "[Pt(H₂O)₄]²⁺ + C₆H₅N₃ ⇌ [Pt(C₆H₅N₃)(H₂O)₃]²⁺ + H₂O.", "ωB97M-V": 10.8, "PBE0-D3(BJ)": 12.7, "r²SCAN-D4": 12.5, "LC-ωPBE-D3(BJ)": 12.6, "CCSD(T)": 12.0}, {"member": "ethanolamine, as C₂H₇NO", "note": "[Pt(H₂O)₄]²⁺ + C₂H₇NO ⇌ [Pt(C₂H₇NO)(H₂O)₂]²⁺ + 2 H₂O.", "ωB97M-V": 18.5, "PBE0-D3(BJ)": 19.7, "r²SCAN-D4": 19.3, "LC-ωPBE-D3(BJ)": 19.9, "CCSD(T)": 20.7}, {"member": "ethylenediamine, as C₂H₈N₂", "note": "[Pt(H₂O)₄]²⁺ + C₂H₈N₂ ⇌ [Pt(C₂H₈N₂)(H₂O)₂]²⁺ + 2 H₂O. Its record lists a doubt.", "ωB97M-V": 35.6, "PBE0-D3(BJ)": 38.2, "r²SCAN-D4": 37.3, "LC-ωPBE-D3(BJ)": 38.0, "CCSD(T)": 38.9}, {"member": "hydroxylamine, as NH₂OH", "note": "[Pt(H₂O)₄]²⁺ + NH₂OH ⇌ [Pt(NH₂OH)(H₂O)₃]²⁺ + H₂O.", "ωB97M-V": 13.2, "PBE0-D3(BJ)": 15.1, "r²SCAN-D4": 15.5, "LC-ωPBE-D3(BJ)": 14.0, "CCSD(T)": 14.3}, {"member": "imidazole, as C₃H₄N₂", "note": "[Pt(H₂O)₄]²⁺ + C₃H₄N₂ ⇌ [Pt(C₃H₄N₂)(H₂O)₃]²⁺ + H₂O.", "ωB97M-V": 15.3, "PBE0-D3(BJ)": 16.7, "r²SCAN-D4": 16.4, "LC-ωPBE-D3(BJ)": 16.9, "CCSD(T)": 16.6}, {"member": "pyrazole, as C₃H₄N₂", "note": "[Pt(H₂O)₄]²⁺ + C₃H₄N₂ ⇌ [Pt(C₃H₄N₂)(H₂O)₃]²⁺ + H₂O.", "ωB97M-V": 12.4, "PBE0-D3(BJ)": 14.0, "r²SCAN-D4": 13.7, "LC-ωPBE-D3(BJ)": 14.0, "CCSD(T)": 13.5}], "agreement": {"margin": 0.5, "all methods": {"on_each_member's_sign": {"agree": 8, "disagree": 0}, "on_each_pair's_order": {"agree": 25, "disagree": 0, "too_close_to_tell": 3}}, "PBE0-D3(BJ) against ωB97M-V": {"on_each_member's_sign": {"agree": 8, "disagree": 0}, "on_each_pair's_order": {"agree": 27, "disagree": 0, "too_close_to_tell": 1}, "mean_difference": 1.71, "mean_absolute_difference_as_percent_of_the_mean_size": 10.2, "mean_absolute_difference_in_changes_between_members_as_percent_of_their_mean_size": 6.3}, "r²SCAN-D4 against ωB97M-V": {"on_each_member's_sign": {"agree": 8, "disagree": 0}, "on_each_pair's_order": {"agree": 27, "disagree": 0, "too_close_to_tell": 1}, "mean_difference": 1.39, "mean_absolute_difference_as_percent_of_the_mean_size": 8.3, "mean_absolute_difference_in_changes_between_members_as_percent_of_their_mean_size": 7.7}, "LC-ωPBE-D3(BJ) against ωB97M-V": {"on_each_member's_sign": {"agree": 8, "disagree": 0}, "on_each_pair's_order": {"agree": 25, "disagree": 0, "too_close_to_tell": 3}, "mean_difference": 1.51, "mean_absolute_difference_as_percent_of_the_mean_size": 9.0, "mean_absolute_difference_in_changes_between_members_as_percent_of_their_mean_size": 7.2}, "CCSD(T) against ωB97M-V": {"on_each_member's_sign": {"agree": 8, "disagree": 0}, "on_each_pair's_order": {"agree": 27, "disagree": 0, "too_close_to_tell": 1}, "mean_difference": 1.55, "mean_absolute_difference_as_percent_of_the_mean_size": 9.2, "mean_absolute_difference_in_changes_between_members_as_percent_of_their_mean_size": 10.1}}}, {"quantity": "the product's shortest bond from the centre to that ligand, in Å", "methods_and_checks": ["B3LYP-D4 in C-PCM water, with no outer waters. Each species' form was chosen by ωB97M-V, allowing for outer waters, and so needn't be its lowest without them, or in another method."], "members": [{"member": "1,2,4-triazole, as C₂H₃N₃", "note": "In [Pt(C₂H₃N₃)(H₂O)₃]²⁺.", "B3LYP-D4": 1.985}, {"member": "ammonia, as NH₃", "note": "In [Pt(NH₃)(H₂O)₃]²⁺.", "B3LYP-D4": 2.023}, {"member": "benzotriazole, as C₆H₅N₃", "note": "In [Pt(C₆H₅N₃)(H₂O)₃]²⁺.", "B3LYP-D4": 1.983}, {"member": "ethanolamine, as C₂H₇NO", "note": "In [Pt(C₂H₇NO)(H₂O)₂]²⁺.", "B3LYP-D4": 2.025}, {"member": "ethylenediamine, as C₂H₈N₂", "note": "In [Pt(C₂H₈N₂)(H₂O)₂]²⁺.", "B3LYP-D4": 2.028}, {"member": "hydroxylamine, as NH₂OH", "note": "In [Pt(NH₂OH)(H₂O)₃]²⁺.", "B3LYP-D4": 2.014}, {"member": "imidazole, as C₃H₄N₂", "note": "In [Pt(C₃H₄N₂)(H₂O)₃]²⁺.", "B3LYP-D4": 1.989}, {"member": "pyrazole, as C₃H₄N₂", "note": "In [Pt(C₃H₄N₂)(H₂O)₃]²⁺.", "B3LYP-D4": 1.989}]}]}